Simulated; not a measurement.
{"formula": "BaLaCuO3", "space_group": "Cmcm", "property": "electronic permittivity and Born charges", "method": {"name": "HSE06 perturbation theory, with the ions held, on the structure from r²SCAN", "program": "dft", "known_error": "In our tests of HSE06 on 19 crystals without moments, the electronic permittivity was typically 2% from the measured one, and at worst 35% too low."}, "notes": ["The indices and the reflectance, at normal incidence, hold well below the gap and above the vibrations, and the polarisability is by Clausius and Mossotti's relation. A single permittivity is a mean over directions, and the single index and the reflectance follow from the mean electronic permittivity. The principal indices are listed lowest first, and the birefringence is their spread.", "Tensors have x along a and y in the plane of a and b, and a Born tensor is that of the atom at its site's listed position, with a row for each direction of the field. An element's sites are numbered in the structure's order.", "The structure's stability wasn't tested in HSE06.", "The remaining notes are on the crystal's structure and ground state.", "r²SCAN binds monovalent Cu in oxides too weakly against divalent Cu and the metal, by about 0.1 eV for each Cu atom in our test against measurement. So it makes Cu₂O unstable against CuO and Cu, though the real one is stable.", "r²SCAN puts Cu's and Ag's filled d levels too high, so such a compound's gap is typically 0.8 to 1.5 eV too narrow, and can close."], "structure": {"cell": {"a": 3.969, "b": 13.533, "c": 8.491}, "sites": [["Ba", "4c", 0, 0.3051, 0.25], ["La", "4a", 0, 0, 0], ["Cu", "4c", 0, 0.6123, 0.25], ["O", "4c", 0, 0.9215, 0.25], ["O", "8f", 0, 0.3862, 0.5395]], "relaxed_in": "r²SCAN", "starting_structure": "a calculated one from the Alexandria database"}, "values": {"electronic_permittivity": 3.91, "refractive_index": 1.98, "principal_refractive_indices": [1.926, 1.968, 2.036], "birefringence": 0.11, "reflectance_below_the_gap": 0.108, "electronic_polarisability_Å3_per_formula_unit": 13.4, "electronic_permittivity_tensor": [[4.14, 0, 0], [0, 3.71, 0], [0, 0, 3.87]], "born_charges_e": [{"site": "Ba", "mean": 2.72, "tensor": [[2.71, 0, 0], [0, 2.8, 0], [0, 0, 2.67]]}, {"site": "La", "mean": 3.97, "tensor": [[4.48, 0, 0], [0, 3.16, -0.26], [0, -0.22, 4.27]]}, {"site": "Cu", "mean": 0.28, "tensor": [[-0.45, 0, 0], [0, -0.11, 0], [0, 0, 1.42]]}, {"site": "O1", "mean": -2.82, "tensor": [[-2.59, 0, 0], [0, -2.59, 0], [0, 0, -3.29]]}, {"site": "O2", "mean": -2.08, "tensor": [[-2.07, 0, 0], [0, -1.62, 0.01], [0, 0.08, -2.53]]}]}, "ground_state": {"method": "r²SCAN", "program": "dft", "energy_above_hull_meV_per_atom": 41, "magnetic_order": "none"}, "run_times": {"this_property": ["HSE06 single point (12 atoms, 24 k-points): 16 s on 16 vCPUs (Intel Xeon).", "HSE06 DFPT permittivity and Born charges with their ground state (12 atoms, 24 k-points, further k-points of its own for the field's response): 71 s on 16 vCPUs (AMD EPYC).", "Together these used 23 vCPU-minutes."]}}